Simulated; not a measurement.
{"step": "CCHCHC(C)CHC* → CCHCHCC* + CHC*", "face": "Rh(211)", "about": "Part of a network of reactions for the thermal atomic layer deposition of Rh on itself. The slab was cut from the crystal at rev-vdW-DF2's lattice (a = 3.811 Å), and is 8.4 Å thick, with its lowest 50% of atoms held. It has (111) terraces three atoms wide, between (100) steps. In rev-vdW-DF2's tests of this slab with Cl, CO and an adatom, a finer k-mesh than the energies' moved an energy of adsorption by up to 0.02 eV (1.3%), a wider cell (where the site was the same) by 0.006 eV (0.4%), and more held layers by 0.03 eV (1.7%), where the percentages are of those energies' mean size. The clean slab has no moment in rev-vdW-DF2, but r²SCAN+rVV10 has a magnetic state that is 2 meV an atom lower, which isn't used.", "method": "Plane-wave PAW DFT in our DFT code. rev-vdW-DF2 made the structures and vibrations, from starts that learned potentials proposed, and r²SCAN+rVV10, optB88-vdW and RPBE are single points on those structures. optB88-vdW is close kin to rev-vdW-DF2, so their agreement shows little, and RPBE has no dispersion, so it binds large fragments too weakly. A star marks what is adsorbed. Each fragment is alone in its cell on a clean face, where a film that grows is crowded and rough. Energies are electronic, with no zero-point energy unless they say so. The slab is Rh72, with its lowest 36 atoms held, in a cell of 1.07 nm² by 25 Å, with a dipole correction. Its k-mesh is 2×2 shifted for structures and 3×3 for energies, which are extrapolated from a Gaussian smearing of 0.2 eV. Each energy had a search for lower electronic states. rev-vdW-DF2's also tested for a magnet, and the other methods have spin only where it found one. Wavenumbers are with the slab held still, so by the reduced mass the stretch of a bond to one of its atoms is too low, by up to about half where that atom is much the lighter. Reactants and products are each at their lowest found, and apart, from runs that aren't among those timed here. Atoms count as bonded within 1.22 times the sum of their covalent radii plus 0.1 Å, and hollows of different stacking aren't told apart.", "search": "The learned potential PET-MAD began 18 scans and 40 guesses with the bonds half made, and refined the lowest, which it also tried at 24 other places. Another learned potential climbed from 32 copies of the lowest tops. DFT tried 2 of the lowest paths, and a lower one may exist. Moves between sites and conformers are taken to be faster than the step. One calculator jumped between all these structures, which is the likely cause of any warning on its trajectory's energy.", "known_errors": ["Against 15 barriers of small molecules on Ru, Rh, Ir and NiAl, derived from measurements (three are those of functionals that match molecular beams, one of them RPBE), the mean absolute error was 0.41 eV (46% of the mean size) in rev-vdW-DF2, 0.50 (55%) in r²SCAN+rVV10, 0.35 (39%) in optB88-vdW and 0.16 (18%) in RPBE. On average rev-vdW-DF2 put the 7 from the gas 0.56 eV (77%) too low, the 5 splittings on the surface 0.29 eV (31%) too low and the 3 recombinations 0.28 eV (22%) too high. In rev-vdW-DF2, 29 differences between them of over 0.2 eV (0.87 on average) were 58% off, and 86% had the right sign. So rev-vdW-DF2 missed our pass mark (0.2 eV and 25%, with differences under 50% off and 85% right in sign). RPBE met it. Trends between faces are barely tested. No measured case had a halogen, a precursor or a large ligand, or was on Mo or a silicide.", "A random 162 steps were searched again on PET-MAD alone, about three times as hard and from another seed. In rev-vdW-DF2 its top was over 0.1 eV lower (about 14% of a typical barrier) in 24, and that much higher in 11. Only 10 of the lower ones were converged saddles that lead to the products, and those were at most 0.5 eV lower.", "As a test of the program alone, VASP made r²SCAN+rVV10 single points on the same structures for 1099 steps of smaller fragments without spin. Its barriers differed from our DFT code's by a mean 0.004 eV (0.6% of their mean size), and by at most 0.03."], "outcome": "The top is a saddle that was converged on DFT's forces, with a negative curvature along its mode. DFT relaxations from its two sides gave the structures before and after it. Those could stop at 0.05 eV/Å, so either may be a shelf and no true minimum.", "top_above_the_reactants_eV": {"rev-vdW-DF2": 1.13, "r²SCAN+rVV10": 1.18, "optB88-vdW": 1.21, "RPBE": 1.2, "range": "0.08 eV, 7% of their mean size (0.08 eV without RPBE)"}, "reaction_energy_eV": {"rev-vdW-DF2": -0.45, "r²SCAN+rVV10": -0.55, "optB88-vdW": -0.35, "RPBE": -0.42, "range": "0.20 eV, 45% of their mean size (0.20 eV without RPBE)", "signs": "agree"}, "rates": {"about": "By transition-state theory, at kT/h over the highest in free energy of the top and the two sides, with no tunnelling, diffusion or count of equivalent paths. Where two fragments meet, a constant is per site, and is to be multiplied by both coverages. The adsorbate's atoms vibrate harmonically on a rigid slab, with imaginary modes and those under 50 cm⁻¹ raised to that, which understates the entropy of what is loosely bound.", "°C": [200, 300, 400], "forward": {"rev-vdW-DF2_zero_point_change_to_the_top_eV": -0.11, "rev-vdW-DF2_prefactor_over_the_top_at_300_°C_per_s": "1.0e+13", "log10_rate_constant_per_s": {"rev-vdW-DF2": [2.1, 4.1, 5.5], "r²SCAN+rVV10": [1.5, 3.6, 5.1], "optB88-vdW": [1.1, 3.3, 4.8], "RPBE": [1.3, 3.4, 4.9], "range": [1.0, 0.8, 0.7], "range_without_RPBE": [1.0, 0.8, 0.7]}}, "backward": {"rev-vdW-DF2_zero_point_change_to_the_top_eV": 0.0, "rev-vdW-DF2_prefactor_over_the_top_at_300_°C_per_s": "4.9e+12", "log10_rate_constant_per_s": {"rev-vdW-DF2": [-4.1, -1.1, 0.9], "r²SCAN+rVV10": [-5.8, -2.5, -0.3], "optB88-vdW": [-4.0, -1.1, 1.0], "RPBE": [-4.6, -1.6, 0.5], "range": [1.8, 1.4, 1.3], "range_without_RPBE": [1.8, 1.4, 1.3]}}}, "in_rev-vdW-DF2": {"apart": {"CCHCHC(C)CHC*": "C to 3 Rh (×2); C to 1 Rh (×3); C to 2 Rh", "CHC*": "C to 3 Rh; C to 2 Rh", "CCHCHCC*": "C to 3 Rh (×2); C to 2 Rh; C to 1 Rh"}, "along_the_path": {"before": {"eV_against_the_top_on_the_structures_mesh": -0.93, "parting_C6–C8_Å": 1.48, "bonded": "C to 3 Rh (×3); C to 1 Rh (×4)"}, "top": {"eV_against_the_top_on_the_structures_mesh": 0.0, "parting_C6–C8_Å": 2.04, "bonded": "C to 3 Rh (×3); C to 1 Rh (×3); C to 2 Rh"}, "after": {"eV_against_the_top_on_the_structures_mesh": -1.17, "parting_C6–C8_Å": 3.04, "bonded": "C to 3 Rh (×3); C to 1 Rh (×2); C to 2 Rh (×2)"}}, "at_the_top": {"bonds_to_the_slab_Å": {"C1–Rh(s)": [2.01, 2.02, 2.04], "C2–Rh(s)": [2.33], "C4–Rh(s)": [2.14], "C6–Rh(s)": [2.16, 2.48], "C7–Rh(s)": [1.95, 1.98, 2.02], "C8–Rh(s)": [2.04], "C10–Rh(s)": [2.01, 2.03, 2.06]}, "own_bonds_Å": {"C1–C2": 1.45, "C2–C4": 1.46, "C4–C6": 1.45, "C6–C7": 1.41, "C8–C10": 1.42}, "bader_charge_e": -1.14, "bader_charges_e": {"C1": -0.31, "C2": -0.09, "C4": -0.07, "C6": -0.13, "C7": -0.29, "C8": -0.16, "C10": -0.31}, "work_function_eV": {"clean": 5.15, "with_it": 4.6}, "d_band_centre_of_the_bonded_atoms_when_clean_eV": -1.81, "largest_move_of_a_slab_atom_Å": 0.2, "wavenumbers_cm-1": "488i 210 253 320 357 374 400 427 446 459 481 488 506 542 591 679 740 766 840 922 995 1026 1120 1138 1239 1285 1317 2995 3040 3069", "structure_Å": "C1 0.00 0.00 0.15; C2 -0.26 -0.82 1.33; H3 -0.97 -0.43 2.07; C4 0.52 -1.98 1.76; H5 0.29 -2.41 2.73; C6 1.68 -2.44 1.01; C7 2.18 -1.62 -0.03; C8 3.23 -3.77 1.14; H9 3.46 -3.91 2.20; C10 4.13 -3.35 0.13; Rh(s) -1.27 0.68 -1.26; Rh(s) 0.83 -1.00 -1.39; Rh(s) 1.14 1.55 -0.52; Rh(s) -0.62 -2.77 0.13; Rh(s) 1.56 -4.42 0.14; Rh(s) 2.96 -2.74 -1.46; Rh(s) 3.30 -0.14 -0.58; Rh(s) 5.03 -4.46 -1.32; Rh(s) 5.37 -1.92 -0.55"}}, "run_times": ["a search for a fragment's poses with the learned potential PET-MAD (82 atoms): 630 s on 16 vCPUs (AMD EPYC).", "a search for a step's saddles with the learned potential PET-MAD (82 atoms): 1,824 s on 16 vCPUs (Intel Xeon).", "rev-vdW-DF2 search for a saddle and its ends in our DFT code, with the learned potential PET-MAD choosing the steps (82 atoms): 648 s on 16 vCPUs (AMD EPYC).", "rev-vdW-DF2 relaxation of a slab in our DFT code (72 atoms): 34 s on 16 vCPUs (AMD EPYC).", "rev-vdW-DF2 single point on a slab in our DFT code, with a search for lower electronic states, 3 runs (72 to 82 atoms): 25 to 1,139 s each on 16 vCPUs (AMD EPYC, Intel Xeon).", "r²SCAN+rVV10 single point on a slab in our DFT code, with a search for lower electronic states, 2 runs (72 to 82 atoms): 122 to 172 s each on 16 vCPUs (AMD EPYC).", "optB88-vdW single point on a slab in our DFT code, with a search for lower electronic states, 2 runs (72 to 82 atoms): 38 to 170 s each on 16 vCPUs (AMD EPYC, Intel Xeon).", "RPBE single point on a slab in our DFT code, with a search for lower electronic states, 2 runs (72 to 82 atoms): 29 to 101 s each on 16 vCPUs (AMD EPYC, Intel Xeon).", "searches for saddles and their ends with a learned potential, and not DFT (82 atoms): 25 s on one shared H100.", "rev-vdW-DF2 force constants of an adsorbate by finite differences in our DFT code, 2 runs (82 atoms): 692 to 764 s each on 16 vCPUs (Intel Xeon)."]}